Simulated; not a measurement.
{"formula": "CdZnSe2", "space_group": "P-4m2", "property": "refractive index and optical absorption", "method": {"name": "r²SCAN+rVV10 by independent particles, moved to HSE06's gap, without excitons, local fields, phonons or spin–orbit coupling", "program": "dft", "known_error": "In our tests on 54 crystals with direct gaps over 1.2 eV, it missed the refractive index measured below the gap by 3% on average, while Abbe numbers were about a quarter too high, and absorption near the edge was often only half the measured."}, "notes": ["The onsets share the error of HSE06's gap. In our tests on 150 semiconductors to which it gave 1 to 4 eV, HSE06 missed the measured gap by 0.3 eV on average, and was up to about 1 eV too narrow in ionic ones.", "The remaining notes are on the crystal's structure and ground state.", "The gap in r²SCAN+rVV10 is typically 20 to 30% too narrow, by our tests."], "caution": "Some of these results are doubtful; see the notes after them.", "values": {"refractive_index_at_long_wavelengths": 2.49, "electronic_permittivity": 6.18, "refractive_index_at_589_nm": 2.76, "refractive_index_at_589_nm_by_polarisation": {"across c": 2.74, "along c": 2.8}, "birefringence_at_long_wavelengths": 0.013, "birefringence_at_589_nm": 0.053, "abbe_number": null, "onset_of_direct_absorption_at_1_per_μm_eV": 1.89, "onset_above_band_gap_eV": 0.04, "onset_of_direct_absorption_at_10_per_μm_eV": 3.23, "direct_absorption_at_589_nm_per_μm": 3.2, "efficiency_of_an_ideal_solar_cell_0.5_μm_thick_by_direct_absorption_percent": 24.1}, "structure": {"cell": {"a": 4.125, "c": 5.937}, "sites": [["Cd", "1a", 0, 0, 0], ["Zn", "1c", 0.5, 0.5, 0.5], ["Se", "2g", 0, 0.5, 0.2739]], "relaxed_in": "r²SCAN+rVV10", "starting_structure": "a calculated one from the Materials Project"}, "ground_state": {"method": "r²SCAN+rVV10", "program": "dft", "energy_above_hull_meV_per_atom": 14, "magnetic_order": "none"}, "notes_on_the_results": {"notes": ["Every transition is moved up by 0.55 eV, which makes the least direct gap 1.84 eV, as in HSE06. That is also its band gap.", "The transition across r²SCAN+rVV10's least direct gap, at Γ, is allowed: its Kane energy 2|p|²/m is 7.3 eV, as a mean over polarisations (11 across c and 0.00 along c). That is summed over the 2 transitions within about 0.03 eV of the lowest.", "Some polarisation reaches 1 per μm at 1.87 eV, and at 2.03 eV all of them do, a spread of 0.16 eV. By axis, it is first reached at 1.87 eV across c and 2.03 eV along c.", "Up to 9 eV, the mean ε₂, smoothed, has peaks of 14 at 6.3 eV and 8.4 at 7.8 eV.", "Light of 589 nm lies above the direct gap, so the index there is the real part of a complex one, which we haven't tested and which can change fast with the wavelength. The mean index doesn't rise from 656 nm to 486, where it is 2.75 and 2.75, so it has no Abbe number.", "Sunlight (AM1.5G) offers 18.5 mA/cm² above the band gap of 1.84 eV, of which a film 500 nm thick on a mirror, with no reflection at its front, absorbs 16.9. With only the radiative loss of a perfect absorber with that gap, a film's efficiency would be 24.1%.", "Spin–orbit coupling, which is left out, narrows the least direct gap by 0.14 eV, and may move the onsets by as much.", "The remaining notes are on the crystal's structure and ground state.", "Another structure of this formula, one built by analogy in space group I-42d, lies 10 meV per atom below the crystal."]}, "run_times": {"this_property": ["HSE06 single point (4 atoms, 245 k-points): 55 s on 16 vCPUs (Intel Xeon).", "r²SCAN+rVV10 single point with independent-particle optics, 2 runs (4 atoms, 150 k-points): 12 s (1 k-point for the optics, 7 empty bands) and 1.8 min (20 empty bands) on 4 vCPUs.", "Together these used 23 vCPU-minutes."]}}